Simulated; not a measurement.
{"material": "amorphous SiO₂/largely crystalline HfO₂ with an oxide layer of 75% Ba and 25% Mg", "family": "dipole layers between amorphous silica and largely crystalline hafnia", "design": {"dopant": "Ba", "codopant": "Mg", "share": 25}, "added_cations_1e14_per_cm2": {"Ba": 5.44, "Mg": 1.81}, "method": "Learned potentials made this structure. NEP89 quenched the two films, and PET-MAD relaxed them, and then, with every mass set to 25 u, melted the middle of the stack at 5000 K, held it at 3200 K for 4.5 ps, cooled it to 1400 K in 9 ps and then to 100 K, and relaxed it. r²SCAN at 500 eV (PAW, Γ point, dipole correction) then relaxed it for up to 12 steps, towards 0.12 eV/Å. Atoms tagged 0 stayed where the potentials put them, and those tagged 2 moved as one body. The undoped stacks' and crystalline oxides' values were calculated beforehand in the DFT code, with the same PAW files. A threshold shift is the vacuum step of a blank, which is the same stack with a layer of HfO₂, less this stack's.", "check_against_measurements": "This method missed its check: for six elements, differences between mean shifts were 0.32 V off, where 0.25 was allowed and predicting no change gives 0.44. That supports a large change's direction, and not its size. The other quantities are unchecked. No measured shift was compared for Ba.", "limits": "There is no silicon channel, gate metal or fixed charge, and the layer was put at the interface by hand. The potentials have no explicit long-range electrostatics. PET-MAD's energies favour large dipoles more than r²SCAN's do, so it probably exaggerates differences between layers. The slab's free faces can set its gap. The melt's height is fixed by an assumed volume for each oxide, which the added thickness mostly repeats.", "note": "This is one small glass. Its step scatters from glass to glass by 0.6 to 1.2 V, depending on the layer, so only the mean of many is a prediction. A state's shares are as the DFT code divides it among the atoms, and another division would give other shares.", "zero_of_the_shifts": "The blank only adds HfO₂ to HfO₂, which should shift nothing, yet its vacuum step lies 0.26 ± 0.05 V from that of the stack with no layer, for an unknown cause. So the zero of these shifts is unsure by about that much, and those from the blank were mostly more negative than the measured ones.", "threshold_shift_of_all_cells_V": {"mean": -1.314, "standard_error": 0.082, "cells": 126, "mean_from_the_stack_with_no_layer": -1.048}, "r2SCAN": {"vacuum_step_hafnia_less_silica_eV": 0.777, "slab_gap_eV": 3.305, "highest_filled_state_shares": {"Si": 0.0, "O": 0.94, "Hf": 0.06, "Ba": 0.0, "Mg": 0.0}, "lowest_empty_state_shares": {"Si": 0.19, "O": 0.68, "Hf": 0.0, "Ba": 0.07, "Mg": 0.05}, "threshold_shift_V": -2.251, "largest_force_left_eV_per_angstrom": 0.111, "dopants": {"Ba": {"effective_coordination_number": 5.49, "oxygen_bond_angstrom": 2.706, "share_of_its_oxygens_on_Si": 0.65, "share_of_its_oxygens_on_Hf": 0.45}, "Mg": {"effective_coordination_number": 4.2, "oxygen_bond_angstrom": 2.014, "share_of_its_oxygens_on_Si": 0.78, "share_of_its_oxygens_on_Hf": 0.33}}, "Si_O_Si_bridges": 41, "oxygens_on_one_Si": 14, "O_O_bonds": 0}, "structure_from_the_learned_potentials": {"cell_angstrom": [10.5, 10.5, 29.0], "elements": "Si Si O O O O O Si O O Si O O O Si O O O Si O O Si Si O O O O Si O O O O Si O Si O Si O Si O O O O O Si O Si Si Si O O Si Si O O O O O O Si O O O O O Si O Si Si O Si O O O O Hf O Hf Hf Hf O O O O O O Hf Hf Hf O O O Hf Hf Hf O O O O O Hf O O O O Hf Hf O O Hf O Hf O O O Hf Hf O O O Hf Hf O O Hf O Hf Hf O Hf O Hf O O O O O O O O O O O O O O Ba O Ba O Ba Ba O Ba Ba O Mg O Mg O", "tags": "0001110101000000110010010001101100011110110111111000000001011011000101102221221221121121121221121121222211112222121212121211112221221111111122221111111111111111", "positions_angstrom": [[7.484, 8.54, 6.137], [7.099, 0.85, 6.126], [1.597, 6.34, 5.795], [3.749, 1.992, 12.717], [5.125, 4.698, 12.225], [8.269, 1.254, 11.09], [4.735, 9.194, 8.804], [9.291, 9.221, 12.796], [6.748, 2.186, 5.259], [0.118, 1.946, 11.084], [2.865, 2.581, 6.262], [6.34, 3.605, 7.37], [8.898, 7.745, 6.184], [1.711, 3.65, 5.825], [1.023, 4.974, 6.436], [5.766, 0.5, 7.025], [7.514, 3.859, 11.625], [7.7, 1.931, 13.564], [5.43, 6.338, 5.901], [4.28, 2.982, 5.622], [5.267, 10.333, 11.992], [6.027, 9.98, 8.276], [9.657, 0.68, 7.956], [7.287, 4.222, 14.726], [5.428, 6.012, 7.516], [2.886, 7.628, 7.752], [1.308, 4.886, 8.038], [5.864, 3.981, 10.962], [1.249, 6.409, 10.377], [9.919, 5.189, 6.245], [6.659, 10.225, 9.786], [8.148, 2.345, 16.234], [6.574, 5.019, 8.153], [10.076, 2.051, 8.75], [5.82, 3.424, 5.829], [1.913, 3.193, 9.993], [6.404, 9.369, 11.22], [7.944, 7.877, 18.541], [8.34, 3.007, 14.733], [6.456, 7.503, 5.471], [3.793, 1.242, 10.148], [10.103, 4.464, 9.796], [7.07, 8.876, 7.685], [9.518, 10.024, 14.138], [7.534, 7.338, 17.03], [6.452, 4.985, 9.751], [7.505, 2.301, 12.012], [4.558, 1.229, 11.6], [9.695, 0.636, 10.698], [3.097, 2.569, 7.862], [2.08, 8.963, 5.666], [1.762, 10.338, 6.496], [2.645, 7.499, 6.147], [8.332, 1.097, 7.146], [2.472, 10.2, 7.94], [7.482, 9.965, 5.325], [10.321, 6.966, 8.195], [2.509, 8.725, 10.124], [4.007, 6.961, 5.458], [0.487, 5.746, 9.176], [5.93, 2.223, 11.364], [2.395, 1.121, 5.741], [9.582, 10.267, 9.297], [4.466, 3.706, 9.937], [0.201, 0.15, 6.825], [9.241, 6.435, 7.074], [7.943, 5.784, 7.765], [0.318, 3.009, 9.842], [3.154, 8.936, 8.674], [9.854, 7.736, 12.56], [3.338, 2.658, 9.45], [5.884, 4.93, 5.173], [5.583, 4.164, 21.81], [5.586, 7.665, 21.804], [8.111, 0.671, 22.005], [2.333, 7.557, 19.167], [8.108, 7.669, 22.002], [4.327, 0.664, 23.388], [4.284, 3.753, 14.072], [9.576, 4.167, 23.4], [2.857, 7.661, 21.995], [4.706, 2.228, 15.337], [6.46, 9.514, 20.196], [0.336, 0.677, 21.806], [5.769, 4.131, 17.548], [1.888, 5.88, 20.206], [4.328, 4.162, 23.393], [8.348, 1.838, 18.368], [5.93, 7.694, 19.59], [5.617, 2.416, 23.768], [8.4, 6.072, 16.536], [0.332, 4.165, 21.817], [9.577, 7.668, 23.389], [9.798, 4.178, 19.889], [2.617, 4.007, 19.415], [3.177, 2.41, 23.822], [4.139, 8.326, 19.26], [10.032, 0.808, 17.915], [0.368, 9.419, 23.751], [6.805, 0.658, 18.074], [1.745, 9.415, 22.284], [0.334, 7.663, 21.806], [2.861, 0.668, 21.997], [3.178, 9.412, 23.809], [5.933, 6.98, 17.464], [0.362, 0.582, 19.765], [5.9, 4.106, 19.548], [9.851, 3.378, 14.427], [8.427, 5.923, 23.821], [9.58, 0.668, 23.391], [5.587, 0.675, 21.808], [1.741, 2.415, 22.296], [9.303, 5.984, 20.326], [5.616, 9.416, 23.755], [4.324, 2.732, 19.634], [6.993, 5.917, 22.293], [3.402, 1.898, 16.789], [8.108, 4.168, 22.014], [0.692, 4.23, 18.547], [3.178, 5.917, 23.819], [9.599, 7.857, 19.808], [6.995, 9.419, 22.292], [1.678, 2.329, 20.183], [1.663, 9.437, 20.094], [5.433, 0.777, 19.558], [6.802, 2.276, 20.095], [4.325, 7.662, 23.383], [1.74, 5.912, 22.296], [8.429, 9.418, 23.82], [4.384, 5.602, 17.096], [0.367, 5.919, 23.767], [6.993, 2.418, 22.298], [4.17, 0.577, 17.992], [9.467, 2.15, 20.049], [9.404, 9.776, 20.124], [2.431, 3.859, 14.389], [2.723, 6.744, 17.337], [4.243, 5.369, 19.239], [6.666, 5.896, 20.217], [1.944, 0.959, 15.97], [8.429, 2.417, 23.827], [5.616, 5.916, 23.76], [0.369, 2.414, 23.77], [2.857, 4.164, 22.011], [10.322, 9.989, 11.654], [5.919, 7.864, 11.215], [0.75, 5.055, 16.165], [4.676, 5.401, 15.135], [0.189, 9.507, 16.328], [2.988, 3.829, 17.372], [6.544, 0.182, 15.533], [3.983, 6.471, 10.378], [7.562, 8.431, 15.86], [1.18, 1.765, 13.656], [7.324, 6.399, 13.492], [7.742, 9.392, 12.214], [7.48, 4.386, 16.751], [8.197, 3.889, 18.569], [0.786, 8.161, 11.05], [0.422, 7.787, 18.363]]}, "structure_after_r2SCAN": {"cell_angstrom": [10.5, 10.5, 29.0], "elements": "Si Si O O O O O Si O O Si O O O Si O O O Si O O Si Si O O O O Si O O O O Si O Si O Si O Si O O O O O Si O Si Si Si O O Si Si O O O O O O Si O O O O O Si O Si Si O Si O O O O Hf O Hf Hf Hf O O O O O O Hf Hf Hf O O O Hf Hf Hf O O O O O Hf O O O O Hf Hf O O Hf O Hf O O O Hf Hf O O O Hf Hf O O Hf O Hf Hf O Hf O Hf O O O O O O O O O O O O O O Ba O Ba O Ba Ba O Ba Ba O Mg O Mg O", "tags": "0001110101000000110010010001101100011110110111111000000001011011000101102221221221121121121221121121222211112222121212121211112221221111111122221111111111111111", "positions_angstrom": [[7.484, 8.54, 6.137], [7.099, 0.85, 6.126], [1.597, 6.34, 5.795], [3.689, 1.967, 12.657], [5.086, 4.706, 12.135], [8.251, 1.248, 10.96], [4.735, 9.194, 8.804], [9.287, 9.159, 12.781], [6.748, 2.186, 5.259], [0.096, 1.943, 11.095], [2.865, 2.581, 6.262], [6.34, 3.605, 7.37], [8.898, 7.745, 6.184], [1.711, 3.65, 5.825], [1.023, 4.974, 6.436], [5.766, 0.5, 7.025], [7.479, 3.801, 11.536], [7.61, 1.801, 13.433], [5.43, 6.338, 5.901], [4.28, 2.982, 5.622], [5.249, 10.321, 11.962], [6.027, 9.98, 8.276], [9.657, 0.68, 7.956], [6.911, 4.082, 14.479], [5.428, 6.012, 7.516], [2.886, 7.628, 7.752], [1.308, 4.886, 8.038], [5.851, 3.961, 10.914], [1.258, 6.402, 10.366], [9.919, 5.189, 6.245], [6.658, 10.227, 9.769], [7.848, 2.336, 16.059], [6.574, 5.019, 8.153], [10.076, 2.051, 8.75], [5.82, 3.424, 5.829], [1.895, 3.188, 9.986], [6.408, 9.368, 11.208], [7.587, 7.861, 18.227], [8.076, 2.971, 14.568], [6.456, 7.503, 5.471], [3.763, 1.216, 10.102], [10.093, 4.464, 9.79], [7.07, 8.876, 7.685], [9.555, 9.851, 14.169], [7.099, 7.304, 16.756], [6.431, 4.999, 9.733], [7.451, 2.242, 11.904], [4.515, 1.205, 11.563], [9.695, 0.619, 10.694], [3.097, 2.569, 7.862], [2.08, 8.963, 5.666], [1.762, 10.338, 6.496], [2.645, 7.499, 6.147], [8.332, 1.097, 7.146], [2.472, 10.2, 7.94], [7.482, 9.965, 5.325], [10.321, 6.966, 8.195], [2.498, 8.722, 10.116], [4.007, 6.961, 5.458], [0.484, 5.738, 9.18], [5.876, 2.191, 11.278], [2.395, 1.121, 5.741], [9.618, 10.248, 9.282], [4.458, 3.7, 9.877], [0.201, 0.15, 6.825], [9.241, 6.435, 7.074], [7.943, 5.784, 7.765], [0.299, 3.005, 9.861], [3.154, 8.936, 8.674], [9.843, 7.692, 12.45], [3.319, 2.648, 9.449], [5.884, 4.93, 5.173], [5.2, 4.114, 21.555], [5.202, 7.615, 21.549], [7.728, 0.621, 21.75], [2.001, 7.568, 18.996], [7.725, 7.619, 21.746], [3.944, 0.614, 23.133], [4.175, 3.858, 13.933], [9.193, 4.117, 23.144], [2.474, 7.611, 21.74], [4.485, 2.37, 15.244], [6.172, 9.418, 19.95], [-0.047, 0.627, 21.551], [5.317, 4.089, 17.277], [1.5, 5.861, 19.953], [3.945, 4.112, 23.138], [8.1, 1.802, 18.099], [5.567, 7.616, 19.361], [5.234, 2.366, 23.512], [7.952, 6.031, 16.239], [-0.051, 4.114, 21.562], [9.194, 7.618, 23.133], [9.335, 4.182, 19.684], [2.163, 4.025, 19.159], [2.794, 2.36, 23.567], [3.808, 8.348, 19.054], [9.794, 0.807, 17.649], [-0.015, 9.369, 23.496], [6.679, 0.506, 17.901], [1.362, 9.365, 22.028], [-0.048, 7.613, 21.551], [2.478, 0.617, 21.742], [2.795, 9.362, 23.554], [5.548, 6.932, 17.296], [0.029, 0.581, 19.529], [5.508, 4.058, 19.273], [9.569, 3.449, 14.319], [8.044, 5.872, 23.566], [9.197, 0.618, 23.136], [5.204, 0.624, 21.553], [1.358, 2.364, 22.041], [8.918, 5.993, 20.104], [5.233, 9.365, 23.5], [3.866, 2.65, 19.052], [6.61, 5.867, 22.038], [3.372, 2.096, 16.851], [7.725, 4.118, 21.758], [0.245, 4.213, 18.338], [2.795, 5.867, 23.564], [9.214, 7.851, 19.512], [6.612, 9.369, 22.036], [1.326, 2.302, 19.924], [1.326, 9.42, 19.811], [5.218, 0.614, 19.289], [6.365, 2.238, 19.846], [3.942, 7.612, 23.128], [1.357, 5.862, 22.04], [8.046, 9.368, 23.564], [3.964, 5.654, 16.873], [-0.016, 5.869, 23.512], [6.61, 2.368, 22.043], [4.159, 0.436, 17.588], [9.105, 2.122, 19.814], [9.07, 9.757, 19.842], [2.303, 4.091, 14.025], [2.391, 6.918, 17.08], [3.855, 5.372, 19.023], [6.3, 5.815, 19.95], [1.855, 1.236, 16.028], [8.046, 2.367, 23.572], [5.233, 5.866, 23.505], [-0.014, 2.364, 23.515], [2.474, 4.113, 21.755], [10.31, 9.992, 11.667], [5.909, 7.87, 11.186], [0.369, 5.182, 15.996], [4.514, 5.54, 14.949], [0.471, 9.572, 16.243], [2.56, 4.036, 17.109], [6.101, 0.16, 15.447], [3.948, 6.458, 10.443], [6.96, 8.303, 15.511], [1.094, 1.943, 13.706], [7.085, 6.44, 13.507], [7.754, 9.407, 12.17], [7.049, 4.331, 16.52], [7.749, 3.871, 18.361], [0.754, 8.157, 11.022], [0.092, 7.735, 18.126]]}, "run_times": ["melt and quench of 2 cells with the learned potential PET-MAD, 64 runs (160 atoms): 1,938 to 5,224 s each on 4 vCPUs (AMD EPYC, Intel Xeon).", "r²SCAN relaxation, 127 runs (160 atoms): 118 to 1,087 s each on 16 vCPUs (AMD EPYC, Intel Xeon).", "HSE06 single point, 4 runs (160 atoms): 480 to 941 s each on 16 vCPUs (AMD EPYC, Intel Xeon)."]}